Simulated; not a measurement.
{"material": "amorphous SiO₂/largely crystalline HfO₂ with an oxide layer of 75% Sr and 25% Ga", "family": "dipole layers between amorphous silica and largely crystalline hafnia", "design": {"dopant": "Sr", "codopant": "Ga", "share": 25}, "added_cations_1e14_per_cm2": {"Ga": 1.81, "Sr": 5.44}, "method": "Learned potentials made this structure. NEP89 quenched the two films, and PET-MAD relaxed them, and then, with every mass set to 25 u, melted the middle of the stack at 5000 K, held it at 3200 K for 4.5 ps, cooled it to 1400 K in 9 ps and then to 100 K, and relaxed it. r²SCAN at 500 eV (PAW, Γ point, dipole correction) then relaxed it for up to 12 steps, towards 0.12 eV/Å. Atoms tagged 0 stayed where the potentials put them, and those tagged 2 moved as one body. The undoped stacks' and crystalline oxides' values were calculated beforehand in the DFT code, with the same PAW files. A threshold shift is the vacuum step of a blank, which is the same stack with a layer of HfO₂, less this stack's.", "check_against_measurements": "This method missed its check: for six elements, differences between mean shifts were 0.32 V off, where 0.25 was allowed and predicting no change gives 0.44. That supports a large change's direction, and not its size. The other quantities are unchecked. No measured shift was compared for Ga. Measured with Sr alone, in other stacks: the most negative of five caps of unknown dose (Kirsch et al., Applied Physics Letters, 2008), whose shifts were 0.25 to 0.6 V in size (Sivasubramani et al., VLSI Symposium 2007).", "limits": "There is no silicon channel, gate metal or fixed charge, and the layer was put at the interface by hand. The potentials have no explicit long-range electrostatics. PET-MAD's energies favour large dipoles more than r²SCAN's do, so it probably exaggerates differences between layers. The slab's free faces can set its gap. The melt's height is fixed by an assumed volume for each oxide, which the added thickness mostly repeats.", "note": "This is one small glass. Its step scatters from glass to glass by 0.6 to 1.2 V, depending on the layer, so only the mean of many is a prediction. A state's shares are as the DFT code divides it among the atoms, and another division would give other shares.", "zero_of_the_shifts": "The blank only adds HfO₂ to HfO₂, which should shift nothing, yet its vacuum step lies 0.26 ± 0.05 V from that of the stack with no layer, for an unknown cause. So the zero of these shifts is unsure by about that much, and those from the blank were mostly more negative than the measured ones.", "threshold_shift_of_all_cells_V": {"mean": -0.777, "standard_error": 0.074, "cells": 128, "mean_from_the_stack_with_no_layer": -0.512}, "r2SCAN": {"vacuum_step_hafnia_less_silica_eV": -0.821, "slab_gap_eV": 3.866, "highest_filled_state_shares": {"O": 0.93, "Si": 0.0, "Hf": 0.04, "Ga": 0.01, "Sr": 0.01}, "lowest_empty_state_shares": {"O": 0.41, "Si": 0.0, "Hf": 0.58, "Ga": 0.0, "Sr": 0.0}, "threshold_shift_V": -0.518, "largest_force_left_eV_per_angstrom": 0.074, "dopants": {"Ga": {"effective_coordination_number": 3.96, "oxygen_bond_angstrom": 1.836, "share_of_its_oxygens_on_Si": 0.38, "share_of_its_oxygens_on_Hf": 0.62}, "Sr": {"effective_coordination_number": 5.39, "oxygen_bond_angstrom": 2.509, "share_of_its_oxygens_on_Si": 0.37, "share_of_its_oxygens_on_Hf": 0.78}}, "Si_O_Si_bridges": 43, "oxygens_on_one_Si": 10, "O_O_bonds": 0}, "structure_from_the_learned_potentials": {"cell_angstrom": [10.5, 10.5, 29.0], "elements": "O Si O O O O Si O O O Si O O O Si O O Si O Si O Si O O O Si O Si Si O Si Si O O O O Si O O O O O Si O O O O O Si Si Si Si O O O O O O O O Si O O Si Si Si O O Si O Si O Hf O O O Hf Hf Hf O O O Hf Hf O O O Hf Hf O O Hf O O O O Hf O O Hf Hf Hf O O O O O O Hf O Hf O O O O O Hf O Hf Hf O Hf O Hf O O O O O O Hf O Hf O O O O O Hf Hf O O O O Ga O O O O O O O Sr Sr O O Ga Sr Sr Sr Sr", "tags": "10101111011001011011101010001011110111000010000100101010010000010110110022222221112212211212111112211222112221112121212121212121221122121211121111111111111111111", "positions_angstrom": [[6.928, 1.063, 11.256], [9.276, 6.598, 8.779], [1.297, 10.039, 10.307], [2.996, 5.014, 5.062], [8.336, 3.205, 10.46], [5.6, 9.545, 12.486], [0.22, 5.056, 13.493], [0.047, 0.139, 12.563], [1.563, 6.036, 6.793], [8.749, 5.977, 10.223], [0.212, 0.553, 11.064], [9.256, 2.443, 7.346], [2.486, 1.594, 8.786], [2.482, 0.279, 19.121], [8.118, 1.306, 7.235], [6.946, 4.917, 11.93], [4.263, 4.804, 12.233], [5.619, 5.34, 8.333], [3.5, 0.784, 11.174], [2.925, 9.973, 10.353], [1.595, 4.861, 12.636], [3.418, 9.474, 7.316], [2.971, 2.725, 12.943], [8.483, 7.932, 8.26], [2.972, 0.22, 13.73], [4.455, 5.193, 5.764], [5.246, 6.572, 5.402], [1.819, 4.564, 6.129], [4.516, 8.318, 12.383], [4.248, 5.209, 7.422], [3.663, 1.248, 12.712], [1.634, 2.744, 9.622], [0.312, 6.501, 14.238], [9.441, 4.735, 12.466], [0.328, 7.123, 8.725], [2.192, 9.08, 15.907], [6.411, 0.439, 12.676], [2.639, 3.781, 10.408], [0.644, 3.569, 8.633], [4.739, 2.2, 7.479], [10.146, 8.079, 6.351], [4.772, 8.794, 6.74], [7.363, 6.929, 15.787], [6.522, 4.073, 7.814], [7.016, 1.912, 6.201], [3.622, 9.763, 8.918], [6.17, 6.789, 7.86], [3.679, 7.895, 13.656], [5.922, 2.996, 6.722], [5.887, 7.631, 6.487], [7.976, 1.575, 10.145], [8.675, 8.676, 6.835], [0.838, 2.065, 10.838], [8.685, 10.321, 6.884], [9.321, 0.675, 10.196], [0.257, 4.085, 6.026], [2.465, 3.141, 6.65], [10.491, 4.103, 14.802], [2.119, 8.528, 7.169], [7.323, 1.287, 8.65], [10.026, 3.853, 7.479], [3.101, 0.407, 6.583], [5.366, 3.873, 5.462], [5.49, 5.556, 11.465], [0.922, 7.451, 7.232], [8.416, 4.68, 11.173], [5.442, 7.108, 11.775], [9.201, 5.213, 7.88], [2.832, 4.048, 11.988], [5.364, 5.254, 9.895], [3.167, 1.871, 7.331], [7.318, 8.254, 5.997], [9.632, 2.362, 22.409], [8.278, 9.366, 23.869], [3.027, 5.862, 23.879], [8.277, 5.862, 23.871], [9.645, 5.861, 22.402], [6.976, 4.11, 23.508], [9.645, 9.363, 22.4], [7.0, 2.349, 19.395], [8.69, 2.872, 17.418], [10.435, 4.65, 18.031], [1.73, 7.612, 23.509], [6.982, 7.613, 23.5], [2.043, 2.965, 17.078], [8.219, 0.626, 21.919], [5.828, 2.364, 23.937], [6.984, 1.883, 17.285], [3.511, 7.735, 19.685], [2.969, 4.105, 21.928], [2.039, 5.633, 16.706], [1.723, 0.614, 23.516], [5.34, 0.74, 18.194], [1.928, 6.142, 19.738], [6.12, 2.921, 15.947], [5.222, 1.51, 13.135], [3.355, 1.777, 18.328], [0.575, 2.362, 23.938], [5.498, 4.11, 22.124], [0.676, 9.27, 17.145], [0.316, 7.398, 19.677], [4.393, 5.863, 22.406], [0.249, 4.11, 22.126], [5.837, 5.868, 23.929], [9.736, 2.335, 20.26], [0.111, 0.476, 18.005], [2.982, 7.614, 21.925], [5.497, 0.616, 22.124], [4.381, 2.364, 22.416], [4.72, 7.841, 18.159], [0.739, 0.854, 19.859], [4.684, 5.94, 20.282], [5.838, 9.361, 23.93], [7.077, 9.612, 19.313], [5.508, 7.614, 22.112], [7.107, 4.862, 19.118], [6.976, 0.615, 23.508], [6.084, 6.058, 15.291], [4.392, 9.364, 22.408], [6.113, 0.599, 20.098], [3.019, 2.365, 23.897], [6.065, 9.272, 17.487], [8.22, 4.103, 21.92], [5.423, 4.079, 19.789], [0.586, 5.866, 23.933], [4.556, 9.386, 20.368], [3.026, 9.365, 23.88], [10.081, 9.826, 15.502], [0.249, 0.617, 22.125], [2.968, 0.626, 21.93], [0.049, 5.814, 16.297], [7.22, 7.654, 17.246], [1.724, 4.11, 23.515], [8.269, 2.364, 23.888], [10.309, 9.318, 20.273], [0.26, 7.613, 22.116], [1.781, 2.696, 19.553], [8.232, 7.615, 21.915], [1.951, 4.442, 18.49], [8.88, 3.86, 19.229], [10.272, 7.478, 17.606], [0.585, 9.36, 23.932], [7.798, 8.082, 14.732], [1.878, 8.405, 18.722], [3.586, 10.225, 15.404], [9.507, 5.912, 20.204], [3.356, 8.702, 11.272], [5.077, 9.304, 15.786], [4.099, 3.931, 18.314], [8.555, 5.806, 15.929], [4.59, 2.214, 20.292], [7.602, 0.426, 13.739], [3.916, 7.1, 15.874], [0.102, 1.991, 16.091], [7.499, 0.093, 16.56], [3.55, 1.234, 16.364], [8.288, 9.799, 15.017], [7.074, 7.187, 19.805], [3.813, 3.438, 15.495], [1.226, 8.837, 13.529], [7.482, 4.188, 14.489]]}, "structure_after_r2SCAN": {"cell_angstrom": [10.5, 10.5, 29.0], "elements": "O Si O O O O Si O O O Si O O O Si O O Si O Si O Si O O O Si O Si Si O Si Si O O O O Si O O O O O Si O O O O O Si Si Si Si O O O O O O O O Si O O Si Si Si O O Si O Si O Hf O O O Hf Hf Hf O O O Hf Hf O O O Hf Hf O O Hf O O O O Hf O O Hf Hf Hf O O O O O O Hf O Hf O O O O O Hf O Hf Hf O Hf O Hf O O O O O O Hf O Hf O O O O O Hf Hf O O O O Ga O O O O O O O Sr Sr O O Ga Sr Sr Sr Sr", "tags": "10101111011001011011101010001011110111000010000100101010010000010110110022222221112212211212111112211222112221112121212121212121221122121211121111111111111111111", "positions_angstrom": [[6.948, 1.038, 11.24], [9.276, 6.598, 8.779], [1.299, 10.045, 10.355], [2.996, 5.014, 5.062], [8.325, 3.195, 10.399], [5.587, 9.499, 12.43], [0.239, 4.935, 13.386], [0.013, 0.2, 12.584], [1.563, 6.036, 6.793], [8.718, 5.984, 10.199], [0.214, 0.584, 11.082], [9.256, 2.443, 7.346], [2.486, 1.594, 8.786], [1.997, -0.131, 18.352], [8.118, 1.306, 7.235], [6.958, 4.876, 11.894], [4.294, 4.748, 12.218], [5.619, 5.34, 8.333], [3.559, 0.776, 11.095], [2.929, 9.962, 10.348], [1.628, 4.806, 12.541], [3.418, 9.474, 7.316], [2.986, 2.661, 12.869], [8.483, 7.932, 8.26], [2.946, 0.11, 13.568], [4.455, 5.193, 5.764], [5.246, 6.572, 5.402], [1.819, 4.564, 6.129], [4.502, 8.274, 12.32], [4.248, 5.209, 7.422], [3.684, 1.188, 12.649], [1.644, 2.745, 9.613], [0.34, 6.364, 14.156], [9.477, 4.676, 12.35], [0.328, 7.123, 8.725], [2.126, 8.92, 15.766], [6.416, 0.376, 12.636], [2.694, 3.766, 10.345], [0.644, 3.569, 8.633], [4.739, 2.2, 7.479], [10.146, 8.079, 6.351], [4.772, 8.794, 6.74], [7.344, 6.724, 15.508], [6.522, 4.073, 7.814], [7.016, 1.912, 6.201], [3.622, 9.763, 8.918], [6.17, 6.789, 7.86], [3.606, 7.837, 13.548], [5.922, 2.996, 6.722], [5.887, 7.631, 6.487], [7.986, 1.566, 10.135], [8.675, 8.676, 6.835], [0.855, 2.084, 10.84], [8.685, 10.321, 6.884], [9.346, 0.688, 10.173], [0.257, 4.085, 6.026], [2.465, 3.141, 6.65], [10.517, 3.914, 14.627], [2.119, 8.528, 7.169], [7.323, 1.287, 8.65], [10.026, 3.853, 7.479], [3.101, 0.407, 6.583], [5.366, 3.873, 5.462], [5.507, 5.522, 11.46], [0.922, 7.451, 7.232], [8.411, 4.661, 11.122], [5.451, 7.075, 11.742], [9.201, 5.213, 7.88], [2.875, 3.997, 11.933], [5.363, 5.234, 9.886], [3.167, 1.871, 7.331], [7.318, 8.254, 5.997], [9.386, 2.009, 22.125], [8.031, 9.013, 23.585], [2.78, 5.509, 23.595], [8.03, 5.509, 23.587], [9.398, 5.508, 22.118], [6.729, 3.757, 23.224], [9.398, 9.01, 22.116], [6.84, 2.043, 19.156], [8.494, 2.645, 17.104], [10.303, 4.354, 17.805], [1.484, 7.259, 23.225], [6.735, 7.26, 23.216], [1.835, 2.551, 16.882], [7.972, 0.273, 21.635], [5.581, 2.011, 23.653], [6.803, 1.612, 17.056], [3.427, 7.34, 19.432], [2.722, 3.752, 21.644], [1.998, 5.268, 16.552], [1.476, 0.261, 23.232], [5.21, 0.379, 17.994], [1.761, 5.719, 19.535], [5.948, 2.732, 15.8], [5.234, 1.448, 13.094], [3.189, 1.379, 18.068], [0.328, 2.009, 23.654], [5.251, 3.757, 21.84], [0.674, 9.134, 17.102], [0.203, 7.032, 19.438], [4.146, 5.51, 22.122], [0.002, 3.757, 21.842], [5.59, 5.514, 23.645], [9.517, 2.035, 19.978], [-0.373, 0.248, 17.804], [2.734, 7.262, 21.641], [5.25, 0.263, 21.84], [4.134, 2.011, 22.132], [4.681, 7.486, 17.935], [0.426, 0.569, 19.554], [4.522, 5.552, 20.015], [5.591, 9.008, 23.646], [6.923, 9.252, 19.154], [5.261, 7.261, 21.828], [6.906, 4.523, 18.785], [6.729, 0.262, 23.224], [6.044, 5.875, 15.031], [4.145, 9.011, 22.124], [6.004, 0.272, 19.886], [2.772, 2.012, 23.613], [5.987, 8.977, 17.274], [7.973, 3.75, 21.636], [5.259, 3.708, 19.525], [0.339, 5.513, 23.649], [4.307, 9.065, 20.087], [2.78, 9.012, 23.596], [10.07, 9.609, 15.358], [0.002, 0.264, 21.841], [2.721, 0.273, 21.646], [0.007, 5.608, 16.146], [7.208, 7.421, 16.981], [1.477, 3.756, 23.231], [8.022, 2.011, 23.604], [10.201, 8.977, 19.968], [0.013, 7.26, 21.832], [1.662, 2.252, 19.355], [7.986, 7.262, 21.631], [1.787, 4.045, 18.306], [8.69, 3.581, 18.926], [10.236, 7.247, 17.388], [0.338, 9.007, 23.648], [7.787, 7.892, 14.47], [1.813, 7.978, 18.538], [3.538, 10.004, 15.216], [9.295, 5.573, 19.915], [3.37, 8.658, 11.191], [5.002, 9.036, 15.593], [3.914, 3.549, 18.079], [8.528, 5.591, 15.652], [4.418, 1.842, 20.022], [7.615, 0.334, 13.692], [3.819, 6.852, 15.667], [-0.09, 1.697, 15.759], [7.386, -0.173, 16.383], [3.613, 1.048, 16.126], [8.284, 9.578, 14.893], [6.946, 6.817, 19.475], [3.634, 3.301, 15.417], [1.118, 8.736, 13.443], [7.376, 3.912, 14.381]]}, "run_times": ["melt and quench of 2 cells with the learned potential PET-MAD, 64 runs (161 atoms): 2,079 to 7,228 s each on 4 vCPUs (AMD EPYC, Intel Xeon).", "r²SCAN relaxation, 128 runs (161 atoms): 100 to 903 s each on 16 vCPUs (AMD EPYC, Intel Xeon).", "HSE06 single point, 4 runs (161 atoms): 386 to 603 s each on 16 vCPUs (AMD EPYC)."]}